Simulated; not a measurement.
{"molecule": "Si(NSi2H6)", "what": "The cross section and rate for the ionisation of (disilylamido)silicon by electrons, with its polarisability, in the gas", "formula": "H6NSi3", "ligands": {"NSi2H6": "disilylamido"}, "about": "Each species is calculated as one molecule in vacuum, in its lowest form found. Molecules are chosen to fill series, and some have never been made.", "series": ["The ions of SiX, in the gas", "The ions of SiHₙ(NSi2H6), in the gas"], "method": {"structure": "The lowest form found of the neutral, a doublet, from starts that the learned potential OrbMol-v2 proposed. It was relaxed in ωB97X-D3(BJ), in PySCF.", "cross_section": "The binary-encounter-Bethe (BEB) model of Kim and Rudd (Phys. Rev. A 50, 3954), a formula with no fitted constant, on the binding and kinetic energies of Hartree–Fock orbitals from PySCF 2.15.1. Those are in def2-TZVP. The level with the largest share (96%) of the orbital that ωB97X-D3(BJ)'s ion lacks is moved to ωB97M-V's vertical ionisation energy, as is any that lies above that, and the others keep Hartree–Fock's energies, which are often too deep. The rates depend strongly on those levels, so they're rougher than the peak. It's the total over all the ions that a collision gives, but leaves out excitation followed by autoionisation. Orbitals of like energies are listed together. Atoms beyond Ne have that basis uncontracted, and SBKJC core potentials, after Huo and Kim (Chem. Phys. Lett. 319, 576). Ionisation from those cores is left out.", "on_G₀W₀'s_levels": "The same sum, on ωB97X-D3(BJ)'s orbitals in that basis, with their binding energies from PySCF's G₀W₀ (density-fitted, by analytic continuation), and with no level moved. Each estimates a band of the photoelectron spectrum, without spin–orbit coupling, though beyond about 20 eV a real band often breaks up into satellites. Levels that DFT puts deeper than 40 eV only keep DFT's energies, and are marked so. A level's make-up is Löwdin's, in the free atoms' orbitals. Each spin has levels of its own, which only roughly stand for the ion's multiplets.", "dipole_and_polarisability": "ωB97M-V without its VV10 term, in PySCF, with all electrons in x2c-TZVPPall and diffuse functions. The polarisability is the electronic part alone, from the dipole in small static fields."}, "checks_against_measurements": ["On 13 measured peak cross sections of main-group molecules (etchants, CO2 and halides of Si, Ga, Ge and Sn), BEB on Hartree–Fock's levels is off by a mean of 1.54 Å² (20.6%), and it misses the limits that were set beforehand (20% in values, 50% in their differences, and 85% of those with the right sign). Its mean signed error is -9.8%, and its largest is 3.71 Å². Its differences between related molecules are 38% off, and 10 of the 11 that are clearly not zero have the right sign. On those 13, BEB on G₀W₀'s levels is off by 22.7%, and misses the limits too. On 7 more (alcohols, oxides of nitrogen and C2H2), which are too few to judge, the two are off by 12.5% and 20.6%, or 16.1% and 19.5% with a rough value for SiMe4.", "The rates, and the cross sections away from the peak, aren't checked.", "On 240 measured photoelectron bands up to 20 eV, of 50 small closed-shell molecules with no metal (matched in order), G₀W₀ is off by a mean of 0.24 eV (1.6%) and at most 1.0 eV, which passes the limit of 3% that was set beforehand. On 58 measured first bands of closed shells, many with heavy atoms, G₀W₀ is off by a mean of 0.15 eV (1.3%) and at most 0.5 eV, which passes the limit of 3% that was set beforehand. Radicals' aren't checked.", "On 16 measured polarisabilities (of hydrides, halides, three metallocenes and OsO4), ωB97M-V is off by a mean of 0.31 Å³ (3.6%), which passes the limit of 6% that was set beforehand, as do its trends. It had no case like this one, so this counts as unchecked."], "vertical_ionisation_energy_eV": {"ωB97M-V": 6.54, "PBE0-D3(BJ)": 6.82, "r²SCAN-D4": 6.87, "B2GP-PLYP-D3(BJ)": 6.64, "CCSD(T)": 6.71}, "Hartree–Fock_orbitals_[binding_eV,kinetic_eV,electrons]": [[7.4, 13.6, 1, "moved to the ionisation energy"], [10.5, 16.8, 1], [11.4, 29.7, 2], [11.6, 22.2, 1], [13.0, 17.9, 2], [13.4, 15.3, 3], [13.6, 14.4, 1], [14.7, 19.7, 2], [15.0, 27.2, 2], [16.7, 23.2, 1], [17.2, 19.8, 1], [19.8, 17.2, 2], [20.4, 15.0, 2], [31.0, 45.6, 2], [423.2, 601.9, 2]], "BEB_cross_section_Å²": {"8 eV": 0.441, "10 eV": 0.987, "12 eV": 1.61, "15 eV": 3.25, "20 eV": 6.52, "30 eV": 10.8, "50 eV": 13.5, "70 eV": 13.6, "100 eV": 12.7, "200 eV": 9.45, "500 eV": 5.27, "1000 eV": 3.13}, "its_peak": {"eV": 60, "Å²": 13.7}, "BEB_rate_coefficient_for_Maxwellian_electrons_m³_per_s": {"kT = 2 eV": {"value": 1.2e-15, "with_the_methods'_highest_and_lowest_ionisation_energies": [9.9e-16, 1.2e-15]}, "kT = 3 eV": {"value": 5.9e-15, "with_the_methods'_highest_and_lowest_ionisation_energies": [5.2e-15, 5.9e-15]}, "kT = 5 eV": {"value": 2.7e-14, "with_the_methods'_highest_and_lowest_ionisation_energies": [2.6e-14, 2.7e-14]}, "kT = 10 eV": {"value": 1.2e-13, "with_the_methods'_highest_and_lowest_ionisation_energies": [1.1e-13, 1.2e-13]}}, "on_G₀W₀'s_levels": {"G₀W₀_levels_[binding_eV,kinetic_eV,electrons,make-up]": [[7.0, 13.8, 1, "92% Si 3p"], [10.4, 20.4, 1, "45% Si 3s, 31% Si 3p"], [10.8, 30.0, 2, "51% N 2p, 34% H 1s"], [11.1, 23.8, 1, "35% Si 3s, 31% Si 3p"], [12.4, 18.4, 2, "58% H 1s, 32% Si 3p"], [12.9, 14.9, 4, "55% H 1s, 35% Si 3p"], [13.8, 19.8, 2, "36% Si 3p, 32% N 2p"], [13.9, 27.4, 2, "44% N 2p, 26% Si 3p"], [15.5, 22.5, 1, "32% N 2p, 25% Si 3s"], [15.8, 20.6, 1, "32% Si 3s, 27% H 1s"], [18.1, 17.0, 2, "37% Si 3s, 29% N 2p"], [18.7, 14.5, 2, "41% Si 3s, 29% H 1s"], [26.2, 45.4, 2, "62% N 2s, 20% Si 3p"], [392.1, 601.4, 2, "100% N 1s", "DFT's"]], "BEB_cross_section_Å²": {"8 eV": 0.27, "10 eV": 0.759, "12 eV": 1.47, "15 eV": 3.48, "20 eV": 7.16, "30 eV": 11.8, "50 eV": 14.6, "70 eV": 14.6, "100 eV": 13.6, "200 eV": 10.1, "500 eV": 5.6, "1000 eV": 3.32}, "its_peak": {"eV": 60, "Å²": 14.7}, "BEB_rate_coefficient_for_Maxwellian_electrons_m³_per_s": {"kT = 2 eV": 1e-15, "kT = 3 eV": 5.5e-15, "kT = 5 eV": 2.8e-14, "kT = 10 eV": 1.2e-13}, "agreement": "Its first level, at 6.95 eV, is 6% above ωB97M-V's vertical ionisation energy. Its peak is 7% above that on Hartree–Fock's levels, and its rate at kT = 3 eV is 5% below theirs."}, "in_ωB97M-V": {"dipole_moment_D": 0.7, "mean_polarisability_Å³": 14.3}, "atoms_in_ωB97X-D3(BJ)_Å": "Si 0.000 0.000 0.000; Si 0.430 0.325 -2.925; N 0.945 0.654 -1.282; Si 2.379 1.617 -1.018; H 1.375 1.020 -3.837; H -0.938 0.840 -3.156; H 0.467 -1.128 -3.204; H 3.549 0.974 -1.666; H 2.203 2.967 -1.607; H 2.604 1.727 0.441", "run_times": ["ωB97X-D3(BJ) relaxations of a neutral species, with its vibrations, and its single points in four functionals and with spin–orbit coupling, and its ions at that structure, its Hartree–Fock orbitals and its dipole in small fields, in PySCF (10 atoms): 782 s on 4 vCPUs (AMD EPYC).", "ωB97X-D3(BJ) single points of a neutral and its cation, with the neutral's Hartree–Fock orbitals and G0W0 levels, in PySCF (10 atoms): 39 s on 4 vCPUs (AMD EPYC)."]}